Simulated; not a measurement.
{"formula": "RbFe(SeO4)2", "space_group": "P321", "property": "effective masses", "method": {"name": "r²SCAN+U without spin–orbit coupling or phonons, as the bare bands' conductivity masses, averaged over each edge's carriers at 300 K", "program": "The DFT code and BoltzTraP2 26.3.1"}, "notes": ["A carrier's mass is the harmonic mean over directions.", "The distance to the next band is the least at one k-point, among the states within 0.1 eV of the edge.", "A density-of-states mass is that of one band with both spins which would hold as many carriers.", "The moments are held in their order, which a real crystal may have lost at 300 K. Another order, even of nearly the same energy, can halve or double a heavy mass.", "Values are capped at 50 mₑ. A heavier mass is only rough, and the interpolation's noise can make it far too light.", "These masses can depend strongly on the U, and with the same U two codes differed by a quarter in one of our tests. Real carriers in such a crystal may hop as small polarons, which are left out.", "Coordinates of k are in the reciprocal axes of the conventional cell.", "The remaining notes are on the crystal's structure and ground state.", "A real form can lie above another if it is made at high pressure or temperature. DFT can also misrank two forms, as r²SCAN puts rutile above anatase, and hcp Co above bcc.", "In our tests on oxides, the gap in r²SCAN with a U missed measured ones by 0.5 eV on average, and was about as often too wide as too narrow.", "r²SCAN+U can choose the wrong magnetic order, or give one to a crystal that really has none."], "caution": "Some of these results are doubtful; see the notes after them.", "structure": {"cell": {"a": 5.11, "c": 8.518}, "sites": [["Rb", "1a", 0, 0, 0], ["Fe", "1b", 0, 0, 0.5], ["Se", "2d", "1/3", "2/3", 0.2847], ["O", "2d", "1/3", "2/3", 0.095], ["O", "6g", 0.0699, 0.7384, 0.3478]], "relaxed_in": "r²SCAN+U (U = 2.5 eV on Fe)", "starting_structure": "a calculated one from the Materials Project"}, "values": {"electron_mass_mₑ": 40, "electron_masses_by_direction_mₑ": {"in the ab plane": 28, "along c": "over 50"}, "electron_density_of_states_mass_mₑ": 22, "effective_density_of_conduction_states_at_300_K_per_cm3": 2.7e+21, "conduction_bottom_at": "near k = (0.17, 0.25, 0.07)", "distance_to_the_next_conduction_band_of_its_spin_eV": 0.0, "distance_to_the_conduction_bottom_of_the_other_spin_eV": 1.69, "hole_mass_mₑ": 4.3, "hole_masses_by_direction_mₑ": {"in the ab plane": 5.2, "along c": 3.1}, "hole_density_of_states_mass_mₑ": 4.6, "effective_density_of_valence_states_at_300_K_per_cm3": 2.5e+20, "valence_top_at": "near k = (0, 0, 0.3)", "distance_to_the_next_valence_band_of_its_spin_eV": 0.0, "distance_to_the_valence_top_of_the_other_spin_eV": 0.03}, "ground_state": {"method": "r²SCAN+U", "program": "dft", "energy_above_hull_meV_per_atom": 48, "magnetic_order": "ferromagnetic", "kind_of_order_is_decided_in_this_method": false}, "notes_on_the_results": {"notes": ["Electrons, whose edge lies at a point near k = (0.17, 0.25, 0.07): 28.1 mₑ in the ab plane and 290 along c, with a harmonic mean of 40.3. Their density-of-states mass, that of one band with both spins which would hold as many carriers as all their valleys do, is 22.4 mₑ. At the edge's own wavevector, the next band of its spin lies 0.14 eV higher. Among the states within 0.1 eV of the edge, that vertical distance falls to zero. The other spin's edge lies about 1.69 eV higher.", "The remaining notes are on the crystal's structure and ground state.", "The crystal lies 48 meV per atom above another structure of this formula, one from Alexandria in space group R-3.", "The magnetic order is undecided, since the lowest states are too close to rank with confidence."], "on_the_method": {"known_error": "We have no test on magnets or on bands as narrow as its electrons' and holes', whose masses depend strongly on the functional and the U, and whose real carriers often hop as small polarons."}}, "run_times": {"this_property": ["r²SCAN+U single point with band energies, 6 runs (12 atoms, 288 k-points, spin-polarised): from 14 s (bands at 28 k-points) to 52 s (bands at 320 k-points) on 16 vCPUs (AMD EPYC), summing to 3.2 min.", "r²SCAN+U single point with band energies (12 atoms, 288 k-points, bands at 1 k-point, spin-polarised): 32 s on 4 vCPUs (AMD EPYC).", "BoltzTraP2, band interpolation and Boltzmann transport (12 atoms, 9 bands, 329 irreducible k-points): 39 s on 4 vCPUs (AMD EPYC).", "Together these used 55 vCPU-minutes."]}}